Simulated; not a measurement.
{"formula": "C4H4N2O3", "space_group": "P2_1/c", "property": "electric field gradients and quadrupole couplings", "method": {"name": "r²SCAN+rVV10", "program": "dft", "known_error": "In our tests on 74 crystals, 83 quadrupole couplings of various elements lay typically 10% from the measured ones, and within 25% four times in five, though small ones can be far off."}, "notes": ["The gradients are for atoms at rest. Vzz is the tensor's principal value of largest size. A coupling is the size of eQVzz/h, for the isotope's tabulated quadrupole moment Q (Stone, IAEA, INDC(NDS)-0833, 2021). A site's number counts its element's sites in the structure's order.", "Our tests had no ²H, and no ¹⁴N in a molecule. Where water or a CH₃, NH₃ or NH₄ group turns, a measured coupling is an average, and can be far smaller.", "The remaining notes are on the crystal's structure and ground state.", "In a crystal of molecules, the gap in r²SCAN+rVV10 was typically 35 to 45% narrower than by G₀W₀ in our tests."], "caution": "The crystal's structure or ground state is in some doubt; see the notes after the results.", "structure": {"cell": {"a": 6.711, "b": 13.722, "c": 6.129, "beta": 116.04}, "sites": [["C", "4e", 0.0248, 0.0744, 0.3004], ["C", "4e", 0.1444, 0.6594, 0.9729], ["C", "4e", 0.3684, 0.6455, 0.1819], ["C", "4e", 0.3704, 0.6106, 0.4139], ["H", "4e", 0.1858, 0.1235, 0.6497], ["H", "4e", 0.1811, 0.5387, 0.5516], ["H", "4e", 0.4566, 0.5907, 0.1264], ["H", "4e", 0.4636, 0.7128, 0.2143], ["O", "4e", 0.1169, 0.701, 0.7868], ["O", "4e", 0.1906, 0.0384, 0.2961], ["O", "4e", 0.465, 0.1125, 0.891], ["N", "4e", 0.033, 0.1184, 0.5044], ["N", "4e", 0.1774, 0.5713, 0.3985]], "relaxed_in": "r²SCAN+rVV10", "starting_structure": "a measured one from the Crystallography Open Database"}, "values": {"sites": {"C1": {"Vzz_1e21_V_per_m2": 2.69, "asymmetry": 0.49}, "C2": {"Vzz_1e21_V_per_m2": 3.86, "asymmetry": 0.65}, "C3": {"Vzz_1e21_V_per_m2": 1.0, "asymmetry": 0.78}, "C4": {"Vzz_1e21_V_per_m2": 3.96, "asymmetry": 0.58}, "H1": {"Vzz_1e21_V_per_m2": 2.96, "asymmetry": 0.16, "isotope": "2H", "quadrupole_coupling_size_MHz": 0.205, "highest_NQR_line_MHz": 0.162}, "H2": {"Vzz_1e21_V_per_m2": 2.75, "asymmetry": 0.21, "isotope": "2H", "quadrupole_coupling_size_MHz": 0.19, "highest_NQR_line_MHz": 0.152}, "H3": {"Vzz_1e21_V_per_m2": 2.56, "asymmetry": 0.05, "isotope": "2H", "quadrupole_coupling_size_MHz": 0.177, "highest_NQR_line_MHz": 0.135}, "H4": {"Vzz_1e21_V_per_m2": 2.73, "asymmetry": 0.06, "isotope": "2H", "quadrupole_coupling_size_MHz": 0.189, "highest_NQR_line_MHz": 0.145}, "O1": {"Vzz_1e21_V_per_m2": -15.6, "asymmetry": 0.04, "isotope": "17O", "quadrupole_coupling_size_MHz": 9.66, "highest_NQR_line_MHz": 2.9}, "O2": {"Vzz_1e21_V_per_m2": -13.6, "asymmetry": 0.49, "isotope": "17O", "quadrupole_coupling_size_MHz": 8.44, "highest_NQR_line_MHz": 2.43}, "O3": {"Vzz_1e21_V_per_m2": -15.7, "asymmetry": 0.16, "isotope": "17O", "quadrupole_coupling_size_MHz": 9.7, "highest_NQR_line_MHz": 2.89}, "N1": {"Vzz_1e21_V_per_m2": -6.55, "asymmetry": 0.39, "Vzz_axis": "at 89° to the line to its nearest atom, an H", "isotope": "14N", "quadrupole_coupling_size_MHz": 3.24, "highest_NQR_line_MHz": 2.75}, "N2": {"Vzz_1e21_V_per_m2": -6.23, "asymmetry": 0.46, "Vzz_axis": "at 88° to the line to its nearest atom, an H", "isotope": "14N", "quadrupole_coupling_size_MHz": 3.08, "highest_NQR_line_MHz": 2.66}}}, "ground_state": {"method": "r²SCAN+rVV10", "program": "dft", "energy_above_hull_meV_per_atom": 104, "magnetic_order": "none"}, "notes_on_the_results": {"notes": ["By Löwdin's projections, N1's p orbital along the axis of Vzz holds 1.57 electrons, and the two across it 1.25 each on average; N2's p orbital along the axis of Vzz holds 1.56 electrons, and the two across it 1.25 each on average. These counts move charge from anions to cations, so they compare only between sites with like neighbours, and to about 0.03 electron. In our tests such counts followed large changes of a gradient, but not always those of about 10%.", "The remaining notes are on the crystal's structure and ground state.", "Only estimates put some other structures of this formula higher, so one may still be lower. They rest partly on a stored DFT result in the DFT code's r²SCAN, shifted by a fit to the scale of the DFT code's r²SCAN+rVV10, and partly on a structure that a learned potential relaxed, and DFT didn't."]}, "run_times": {"this_property": ["r²SCAN+rVV10 single point with electric field gradients (52 atoms, 84 k-points): 25 s on 16 vCPUs (Intel Xeon).", "r²SCAN+rVV10 single point (52 atoms, 84 k-points): 42 s on 16 vCPUs (Intel Xeon).", "Together these used 18 vCPU-minutes."]}}